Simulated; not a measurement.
{"formula": "Mg3Cu8In", "space_group": "R3m", "property": "orbital make-up of the electronic states", "method": {"name": "r²SCAN, with Löwdin's projections of the states", "program": "our DFT code", "known_error": "In our tests on 61 crystals, our DFT code and VASP agreed within 0.05 eV on a centre and 1 point on a share nine times in ten, but another choice of orbitals often changes a share by 10 to 60% of itself, and typically moves a centre by 0.1 eV, or by 0.3 for an early metal's d and 0.7 for a metal's p."}, "notes": ["Our DFT code projects the states on free atoms' orbitals, made orthogonal by Löwdin's method, and our own script averages over energy, so counts and shares are approximate.", "A shell's centre is the mean energy of the middle 80% of its filled states, over all its element's atoms, and its marks are the means around their 10% and 90% points. Its count includes its share of the bonds, so a formally empty shell has one too.", "Energies are from the Fermi level, and states are counted down to −12 eV, or −17 for In 5s and In 5p. A shell may have gaps between its marks, so its centre is a mean and needn't be a level. Weight in a distant band can pull a mark far out, and the centre too.", "Densities of states are of both spins, and are converged to about 5%, except beside narrow peaks and in dips. Those at the Fermi level are averaged over about 0.1 eV, so beside a steep edge they take in its tail.", "These states are calculated without spin–orbit coupling, which would split In 5p."], "caution": "Some of these results are doubtful; see the notes after them.", "structure": {"cell": {"a": 4.925, "c": 24.212}, "sites": [["Mg", "3a", 0, 0, 0], ["Mg", "3a", 0, 0, 0.1248], ["Mg", "3a", 0, 0, 0.4993], ["Cu", "3a", 0, 0, 0.3123], ["Cu", "3a", 0, 0, 0.812], ["Cu", "9b", 0.1662, 0.8338, 0.3961], ["Cu", "9b", 0.1668, 0.8332, 0.8947], ["In", "3a", 0, 0, 0.6244]], "relaxed_in": "r²SCAN", "starting_structure": "a calculated one from the Alexandria database"}, "values": {"filled_shells": {"Cu 3d": {"electrons_per_atom": 9.8, "centre_eV": -3.12, "lower_mark_eV": -4.3, "upper_mark_eV": -2.0}, "In 5s": {"electrons_per_atom": 1.5, "centre_eV": -5.89, "lower_mark_eV": -8.8, "upper_mark_eV": -1.2}, "In 5p": {"electrons_per_atom": 3.1, "centre_eV": -3.41, "lower_mark_eV": -6.6, "upper_mark_eV": -0.4}}, "states_at_the_fermi_level_per_eV_per_atom": 0.4, "mean_states_per_eV_per_atom_in_ranges_from_the_fermi_level": {"−1.5 to 0 eV": 0.38, "−0.3 to 0 eV": 0.41, "0 to 0.3 eV": 0.4, "0 to 1.5 eV": 0.24}, "shares_at_the_fermi_level_percent": {"Cu 3d": 19, "In 5p": 18, "In 5s": 2, "the rest": 61}, "states_at_the_fermi_level_per_eV_per_atom_of_its_element": {"Cu 3d": 0.11, "In 5s": 0.079, "In 5p": 0.88}}, "ground_state": {"method": "r²SCAN", "program": "our DFT code", "energy_above_hull_meV_per_atom": 1, "magnetic_order": "none"}, "notes_on_the_results": {"notes": ["Within 1.5 eV of the Fermi level the density of states, per eV and atom and averaged over about 0.1 eV, is highest (0.51) at the lower end of that range. Within 1.5 eV of the Fermi level it is lowest (0.13) at +1.20 eV.", "The rest of the states lies in shells that aren't named, such as most elements' outer s, or in no orbital, as between the atoms. At the Fermi level it is so large that the named shells are a poor description. Most metals' empty p shells aren't projected on, so their neighbours' counts and shares take in part of that weight."]}, "run_times": {"this_property": ["Our DFT code, r²SCAN single point with density of states (12 atoms, 9×9×9 k-mesh, 16×16×16 k-mesh for the density of states): 86 s on 16 vCPUs (AMD EPYC)."]}}